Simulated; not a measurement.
{"formula": "YFe2GeC", "space_group": "Cmcm", "property": "magnetic ground state among collinear orders", "method": {"name": "r²SCAN", "program": "dft", "known_error": "On metals of V to Ni other than oxides and halides in our tests, it told rightly whether a magnet has a net moment or is an antiferromagnet in 82 of 96, made strong magnets' net moments 14% too large on average, and gave moments to 13 of 22 that have no magnetic order. Its competing phases and elements may have used any of our builds. Put on one zero, their energies agreed within 0.13 meV per atom in nine of ten, but about one magnetic run in fifty ended in another state."}, "notes": ["The moments are spins alone, and a site's is that within a sphere whose radius is about 0.4 of its atom's shortest bond.", "r²SCAN puts the magnetic metals Cr, Fe and Co too low in energy beside many of their compounds, so one that has been made can seem unstable, most of all where that element is among its competing phases.", "Plain r²SCAN's moments in the antiferromagnetic metals that we tested were about right where the measured ones are large, but 1 to 2 μB too high where those are about 2 μB or less. Plain r²SCAN also gives moments, small or large, to many metals that have no magnetic order."], "caution": "Some of these results are doubtful; see the notes after them.", "values": {"magnetic_order": "antiferromagnetic", "kind_of_order_is_decided_in_this_method": true, "net_moment_μB_per_formula_unit": 0.0, "site_moments_μB": {"Fe": [1.99, -1.99], "Ge": [0.09, -0.09]}, "list_of_orders": [{"order": "the ground state's order (spins opposed in none of the Fe–Fe pairs at 2.71 Å, none at 2.85 Å and all of the bridged Fe–Fe pairs at 3.64 Å)", "energy_meV_per_magnetic_atom": -208}, {"order": "spins opposed in all of the Fe–Fe pairs at 2.71 Å, none at 2.85 Å and all of the bridged Fe–Fe pairs at 3.64 Å", "energy_meV_per_magnetic_atom": -120}, {"order": "spins opposed in all of the Fe–Fe pairs at 2.71 Å, all at 2.85 Å and all of the bridged Fe–Fe pairs at 3.64 Å", "energy_meV_per_magnetic_atom": -101}, {"order": "parallel spins (1.4 μB on Fe)", "energy_meV_per_magnetic_atom": 0}]}, "structure": {"cell": {"a": 3.629, "b": 10.86, "c": 7.202}, "sites": [["Y", "4c", 0, 0.4609, 0.25], ["Fe", "8f", 0, 0.1637, 0.0523], ["Ge", "4c", 0, 0.7349, 0.25], ["C", "4a", 0, 0, 0]], "relaxed_in": "r²SCAN", "starting_structure": "a calculated one from the Alexandria database"}, "ground_state": {"method": "r²SCAN", "program": "dft", "energy_above_hull_meV_per_atom": 33}, "notes_on_the_results": {"notes": ["By their coarse meshes of k-points, the list's energies can be several meV off.", "Spins are parallel out to 2.85 Å, and opposed in 1/3 of the Fe–Fe pairs at 3.63 Å and in none at 4.36 Å. The spins form (010) layers 1.9 to 3.6 Å apart, two up and two down.", "This is the lowest state found from 26 collinear starts. The list's distances and energies, per Fe, are from rougher runs with fewer k-points, on one structure close to the final one. With the two compared states relaxed and with the full k-points, this state lies 183 meV per Fe below parallel spins. The list leaves out further states, from −25 up."]}}